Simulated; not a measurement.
{"series": "on bare wurtzite ZnO(10-10): WF₆ loses one F after another, the first as it arrives from the gas", "what_changes": "the number of ligands already lost", "about": "These values are gathered from the members' own records, and the series may have further members that aren't given here. A pair of members is compared in the methods that have both. The methods disagree on it if two put it in opposite orders, each by more than any stated margin, and it's otherwise too close to tell if one is within that margin. Signs are counted likewise. A percentage is null where the mean size is within the margin. Agreement between methods doesn't show that they're right.", "quantities": [{"quantity": "the barrier from the lowest earlier minimum on the surface to the saddle, in eV", "methods_and_checks": [{"for": ["0"], "about": "Plane-wave PAW DFT on slabs in the DFT code, with no zero-point terms. A learned potential proposed the structures, r²SCAN+rVV10 converged them, and any other method is a single point on those. This sort of step missed our check against measurements. Against 2 measured activation energies of water's and methanol's sticking on Si(001), with zero-point terms added, r²SCAN+rVV10 was off by 0.45 eV on average (123% of their mean size), and too low in each. On the same structures the error was 0.27 eV (74%) in HSE06-D3(BJ), 0.33 eV (92%) in rev-vdW-DF2, 0.15 eV (40%) in RPBE. An apparent activation energy of sticking is only a rough measure of the saddle's energy from the gas. No precursor was checked. RPBE has no dispersion term, so can put a state that dispersion binds, as it does a large adsorbed molecule, far too high. The methods' agreement is therefore also counted without it."}, {"for": ["1"], "about": "Plane-wave PAW DFT on slabs in the DFT code, with no zero-point terms. A learned potential proposed the structures, r²SCAN+rVV10 converged them, and any other method is a single point on those. This sort of step hasn't been checked against measurements. Where 17 of our saddles' energies from the gas were set against experiments, mostly for small molecules on silicon and metals, r²SCAN+rVV10 was off by 0.38 eV on average (70% of their mean size), and too low in 16. On the same structures the error was 0.30 eV (55%) in rev-vdW-DF2, 0.28 eV (51%) in RPBE. RPBE has no dispersion term, so can put a state that dispersion binds, as it does a large adsorbed molecule, far too high. The methods' agreement is therefore also counted without it."}], "members": [{"member": "0", "r²SCAN+rVV10": 0.37, "HSE06-D3(BJ)": 0.31, "rev-vdW-DF2": 0.24, "RPBE": 0.03, "ωB97M-V": 0.38}, {"member": "1", "note": "Its own record lists a doubt. ", "r²SCAN+rVV10": 0.61, "HSE06-D3(BJ)": 0.48, "rev-vdW-DF2": 0.54, "RPBE": 0.65, "ωB97M-V": 0.53}], "agreement": {"margin": 0.03, "all methods but RPBE": {"on_each_member's_sign": {"agree": 2, "disagree": 0}, "on_each_pair's_order": {"agree": 1, "disagree": 0}}, "all methods": {"on_each_member's_sign": {"agree": 1, "disagree": 0, "too_close_to_tell": 1}, "on_each_pair's_order": {"agree": 1, "disagree": 0}}, "HSE06-D3(BJ) against r²SCAN+rVV10": {"on_each_member's_sign": {"agree": 2, "disagree": 0}, "on_each_pair's_order": {"agree": 1, "disagree": 0}, "mean_difference": -0.095, "mean_absolute_difference_as_percent_of_the_mean_size": 19.4, "mean_absolute_difference_in_changes_between_members_as_percent_of_their_mean_size": 29.2}, "rev-vdW-DF2 against r²SCAN+rVV10": {"on_each_member's_sign": {"agree": 2, "disagree": 0}, "on_each_pair's_order": {"agree": 1, "disagree": 0}, "mean_difference": -0.1, "mean_absolute_difference_as_percent_of_the_mean_size": 20.4, "mean_absolute_difference_in_changes_between_members_as_percent_of_their_mean_size": 25.0}, "ωB97M-V against r²SCAN+rVV10": {"on_each_member's_sign": {"agree": 2, "disagree": 0}, "on_each_pair's_order": {"agree": 1, "disagree": 0}, "mean_difference": -0.035, "mean_absolute_difference_as_percent_of_the_mean_size": 9.2, "mean_absolute_difference_in_changes_between_members_as_percent_of_their_mean_size": 37.5}, "RPBE against r²SCAN+rVV10": {"on_each_member's_sign": {"agree": 1, "disagree": 0, "too_close_to_tell": 1}, "on_each_pair's_order": {"agree": 1, "disagree": 0}, "mean_difference": -0.15, "mean_absolute_difference_as_percent_of_the_mean_size": 38.8, "mean_absolute_difference_in_changes_between_members_as_percent_of_their_mean_size": 158.3}}}, {"quantity": "the largest rise on the whole way from the reactants to the products, any desorption included, in eV", "methods_and_checks": [{"for": ["0"], "about": "Plane-wave PAW DFT on slabs in the DFT code, with no zero-point terms. A learned potential proposed the structures, r²SCAN+rVV10 converged them, and any other method is a single point on those. This sort of step missed our check against measurements. Against 2 measured activation energies of water's and methanol's sticking on Si(001), with zero-point terms added, r²SCAN+rVV10 was off by 0.45 eV on average (123% of their mean size), and too low in each. On the same structures the error was 0.27 eV (74%) in HSE06-D3(BJ), 0.33 eV (92%) in rev-vdW-DF2, 0.15 eV (40%) in RPBE. An apparent activation energy of sticking is only a rough measure of the saddle's energy from the gas. No precursor was checked. RPBE has no dispersion term, so can put a state that dispersion binds, as it does a large adsorbed molecule, far too high. The methods' agreement is therefore also counted without it."}, {"for": ["1"], "about": "Plane-wave PAW DFT on slabs in the DFT code, with no zero-point terms. A learned potential proposed the structures, r²SCAN+rVV10 converged them, and any other method is a single point on those. This sort of step hasn't been checked against measurements. Where 17 of our saddles' energies from the gas were set against experiments, mostly for small molecules on silicon and metals, r²SCAN+rVV10 was off by 0.38 eV on average (70% of their mean size), and too low in 16. On the same structures the error was 0.30 eV (55%) in rev-vdW-DF2, 0.28 eV (51%) in RPBE. RPBE has no dispersion term, so can put a state that dispersion binds, as it does a large adsorbed molecule, far too high. The methods' agreement is therefore also counted without it."}], "members": [{"member": "0", "r²SCAN+rVV10": 0.37, "HSE06-D3(BJ)": 0.31, "rev-vdW-DF2": 0.24, "RPBE": 0.03, "ωB97M-V": 0.38}, {"member": "1", "note": "Its own record lists a doubt. ", "r²SCAN+rVV10": 0.61, "HSE06-D3(BJ)": 0.48, "rev-vdW-DF2": 0.54, "RPBE": 0.65, "ωB97M-V": 0.53}], "agreement": {"margin": 0.03, "all methods but RPBE": {"on_each_member's_sign": {"agree": 2, "disagree": 0}, "on_each_pair's_order": {"agree": 1, "disagree": 0}}, "all methods": {"on_each_member's_sign": {"agree": 1, "disagree": 0, "too_close_to_tell": 1}, "on_each_pair's_order": {"agree": 1, "disagree": 0}}, "HSE06-D3(BJ) against r²SCAN+rVV10": {"on_each_member's_sign": {"agree": 2, "disagree": 0}, "on_each_pair's_order": {"agree": 1, "disagree": 0}, "mean_difference": -0.095, "mean_absolute_difference_as_percent_of_the_mean_size": 19.4, "mean_absolute_difference_in_changes_between_members_as_percent_of_their_mean_size": 29.2}, "rev-vdW-DF2 against r²SCAN+rVV10": {"on_each_member's_sign": {"agree": 2, "disagree": 0}, "on_each_pair's_order": {"agree": 1, "disagree": 0}, "mean_difference": -0.1, "mean_absolute_difference_as_percent_of_the_mean_size": 20.4, "mean_absolute_difference_in_changes_between_members_as_percent_of_their_mean_size": 25.0}, "ωB97M-V against r²SCAN+rVV10": {"on_each_member's_sign": {"agree": 2, "disagree": 0}, "on_each_pair's_order": {"agree": 1, "disagree": 0}, "mean_difference": -0.035, "mean_absolute_difference_as_percent_of_the_mean_size": 9.2, "mean_absolute_difference_in_changes_between_members_as_percent_of_their_mean_size": 37.5}, "RPBE against r²SCAN+rVV10": {"on_each_member's_sign": {"agree": 1, "disagree": 0, "too_close_to_tell": 1}, "on_each_pair's_order": {"agree": 1, "disagree": 0}, "mean_difference": -0.15, "mean_absolute_difference_as_percent_of_the_mean_size": 38.8, "mean_absolute_difference_in_changes_between_members_as_percent_of_their_mean_size": 158.3}}}, {"quantity": "the reaction energy, in eV"}]}